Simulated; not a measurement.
{"formula": "YHfCo10", "space_group": "Pmmm", "property": "magnetic ground state among collinear orders", "method": {"name": "r²SCAN", "program": "dft", "known_error": "On metals of V to Ni other than oxides and halides in our tests, it told rightly whether a magnet has a net moment or is an antiferromagnet in 82 of 96, made strong magnets' net moments 14% too large on average, and gave moments to 13 of 22 that have no magnetic order. Its competing phases and elements may have used any of our builds. Put on one zero, their energies agreed within 0.13 meV per atom in nine of ten, but about one magnetic run in fifty ended in another state."}, "notes": ["The moments are spins alone, and a site's is that within a sphere whose radius is about 0.4 of its atom's shortest bond.", "A label such as Co1 counts that element's sites, in the structure's order.", "The values with spin–orbit coupling rest on a further run, with no atom moved and the spins started along c. All the others leave it out.", "Moments that are too large can reverse the polarisation's sign, as they do in iron.", "r²SCAN puts the magnetic metals Cr, Fe and Co too low in energy beside many of their compounds, so one that has been made can seem unstable, most of all where that element is among its competing phases.", "In our tests r²SCAN made most magnetic metals' net moments too large, a few by over half. A weak moment can be several times too large, and even a large one may not be real."], "caution": "Some of these results are doubtful; see the notes after them.", "values": {"magnetic_order": "ferromagnetic", "kind_of_order_is_decided_in_this_method": true, "net_moment_μB_per_formula_unit": 15.39, "magnetisation_T": 1.13, "site_moments_μB": {"Y": -0.24, "Hf": -0.37, "Co1": 1.84, "Co2": 1.84, "Co3": 1.74, "Co4": 1.73, "Co5": 1.84}, "spin_polarisation_at_fermi_level_percent": -49, "with_spin_orbit": {"sizes_of_spin_moments_μB": {"Y": 0.25, "Hf": 0.37, "Co": {"from": 1.71, "to": 1.83}}, "net_spin_moment_μB_per_formula_unit": 15.17}, "without_it_on_the_same_k_points": {"sizes_of_spin_moments_μB": {"Y": 0.25, "Hf": 0.38, "Co": {"from": 1.72, "to": 1.83}}, "net_spin_moment_μB_per_formula_unit": 15.18}, "list_of_orders": [{"order": "parallel spins", "energy_meV_per_magnetic_atom": 0}, {"order": "spins opposed in none of the Co1–Co3 pairs at 2.36 Å, none of the Co1–Co5 pairs at 2.38 Å, all of the Co2–Co5 pairs at 2.46 Å and none of the Co3–Co3 pairs at 2.60 Å", "energy_meV_per_magnetic_atom": 72}, {"order": "spins opposed in half of the Co1–Co3 pairs at 2.36 Å, none of the Co1–Co5 pairs at 2.38 Å, none of the Co2–Co5 pairs at 2.46 Å and none of the Co3–Co3 pairs at 2.60 Å", "energy_meV_per_magnetic_atom": 161}, {"order": "spins opposed in all of the Co1–Co3 pairs at 2.36 Å, all of the Co1–Co5 pairs at 2.38 Å, all of the Co2–Co5 pairs at 2.46 Å and none of the Co3–Co3 pairs at 2.60 Å", "energy_meV_per_magnetic_atom": 254}]}, "structure": {"cell": {"a": 3.947, "b": 4.819, "c": 8.375}, "sites": [["Y", "1a", 0, 0, 0], ["Hf", "1g", 0, 0.5, 0.5], ["Co", "1d", 0.5, 0, 0.5], ["Co", "1f", 0.5, 0.5, 0], ["Co", "2q", 0, 0, 0.3449], ["Co", "2r", 0, 0.5, 0.1793], ["Co", "4v", 0.5, 0.2544, 0.257]], "relaxed_in": "r²SCAN", "starting_structure": "a calculated one from the Alexandria database"}, "ground_state": {"method": "r²SCAN", "program": "dft", "energy_above_hull_meV_per_atom": 53}, "notes_on_the_results": {"notes": ["By their coarse meshes of k-points, the list's energies can be several meV off.", "The polarisation is averaged over about 0.1 eV, and is negative since it favours the minority spin.", "The opposed moments on Hf are too small to count in the order's name, and over 0.5 μB they would make it ferrimagnetic.", "This is the lowest state found from 36 collinear starts. The list's distances and energies, per Co, are from rougher runs with fewer k-points, on the structure relaxed from parallel spins. The list leaves out further states, from +165 up."]}}